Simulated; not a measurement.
{"formula": "FeRhCu2", "space_group": "I-4m2", "property": "plasma frequency and Fermi velocity", "method": {"name": "r²SCAN", "program": "The DFT code and BoltzTraP2 26.3.1", "known_error": "In our tests on 28 metals, its plasma frequencies missed the measured ones by 13% in the median and were mostly too high, most of all in the magnets Fe and FeSn, at 1.7 and 2.6 times the measured."}, "notes": ["BoltzTraP2 interpolated the bands from 380 irreducible k-points. The sums over the Fermi surface are at 300 K, without spin–orbit coupling. The plasma frequency is Drude's, unscreened. All electrons are taken to have one mean free path λ, which isn't calculated. Correlations that make electrons heavier are left out.", "These are the figures of the magnetic order that is given, and can change much with that order.", "The remaining notes are on the crystal's structure and ground state.", "r²SCAN puts the magnetic metals Cr, Fe and Co too low in energy beside many of their compounds, so one that has been made can seem unstable, most of all where that element is among its competing phases.", "r²SCAN can give a metal moments that are too large, or that the real one lacks, and can choose the wrong order."], "structure": {"cell": {"a": 3.737, "c": 7.09}, "sites": [["Fe", "2a", 0, 0, 0], ["Rh", "2c", 0, 0.5, 0.25], ["Cu", "2b", 0, 0, 0.5], ["Cu", "2d", 0, 0.5, 0.75]], "relaxed_in": "r²SCAN", "starting_structure": "a calculated one from the Alexandria database"}, "values": {"plasma_frequency_eV": 5.48, "rms_fermi_velocity_1e5_m_per_s": 5.4, "resistivity_times_mean_free_path_1e-16_ohm_m2": 10.5, "lowest_plasma_frequency_eV": 5.04, "highest_plasma_frequency_eV": 6.27, "resistivity_times_mean_free_path_along_best_axis_1e-16_ohm_m2": 7.04, "resistivity_times_mean_free_path_along_worst_axis_1e-16_ohm_m2": 14.0, "spin_polarisation_of_current_percent": 57}, "ground_state": {"method": "r²SCAN", "program": "dft", "energy_above_hull_meV_per_atom": 89, "magnetic_order": "ferromagnetic"}, "notes_on_the_results": {"notes": ["The plasma frequency is 5.04 eV in the ab plane and 6.27 along c, with a root mean square of 5.48.", "The resistivity times λ is 14.0 × 10⁻¹⁶ Ω m² in the ab plane and 7.04 along c, with a harmonic mean of 10.5.", "The mean plasma frequency is 4.85 eV for the majority spin and 2.55 eV for the minority spin, which add in squares. In these sums the two spins have 0.15 and 0.34 states per eV and atom, with root-mean-square velocities of 8.75 and 3.00 × 10⁵ m/s. With one relaxation time, the current's spin polarisation is 57%, in favour of the majority spin."]}, "run_times": {"this_property": ["r²SCAN single point with band energies, 3 runs (4 atoms, 4,500 k-points, spin-polarised): from 18 s (bands at 153 k-points) to 22 s (bands at 380 k-points) on 16 vCPUs (AMD EPYC), summing to 58 s.", "BoltzTraP2, band interpolation and Boltzmann transport, 2 runs (4 atoms, 7 bands): 15 s (153 irreducible k-points) and 17 s (380 irreducible k-points) on 4 vCPUs (AMD EPYC).", "Together these used 18 vCPU-minutes."]}}